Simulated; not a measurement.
{"formula": "Ba3Au4P2", "space_group": "C2/m", "property": "band gap", "method": {"name": "HSE06, without phonons or spin–orbit coupling, but for the values that name the coupling", "program": "dft", "known_error": "In our tests HSE06 closed several narrow gaps, of up to 0.3 eV, and an optical one of 0.75 eV. A zero can also be false where the real crystal has a lower symmetry."}, "structure": {"cell": {"a": 11.875, "b": 4.476, "c": 9.079, "beta": 102.62}, "sites": [["Ba", "2a", 0, 0, 0], ["Ba", "4i", 0.3349, 0, 0.3372], ["Au", "4i", 0.0591, 0, 0.3784], ["Au", "4i", 0.2841, 0, 0.9295], ["P", "4i", 0.3929, 0, 0.7166]], "relaxed_in": "r²SCAN+rVV10", "starting_structure": "a calculated one from the Alexandria database"}, "values": {"band_gap_eV": 0.0, "band_gap_with_spin_orbit_eV": 0.0}, "ground_state": {"method": "r²SCAN+rVV10", "program": "dft", "energy_above_hull_meV_per_atom": 28, "band_gap_eV": 0.0, "band_gap_with_spin_orbit_eV": 0.0, "magnetic_order": "none"}, "notes_on_the_results": {"notes": ["When HSE06 is made self-consistent with spin–orbit coupling, there is still no gap."]}, "run_times": {"this_property": ["HSE06 single point with band energies (9 atoms, 60 k-points, bands at 7 k-points): 22 s on 16 vCPUs (AMD EPYC).", "r²SCAN+SOC single point with band energies (9 atoms, 120 k-points, with a search for the band edges over many further k-points): 26 s on 16 vCPUs (AMD EPYC).", "HSE06+SOC single point with band energies (9 atoms, 60 k-points, bands at 4 k-points): 2.6 min on 32 vCPUs (AMD EPYC).", "r²SCAN single point (9 atoms, 50 k-points): 10 s on 4 vCPUs (AMD EPYC).", "r²SCAN single point (9 atoms, 432 k-points): 14 s on 16 vCPUs (AMD EPYC).", "r²SCAN single point with band energies (9 atoms, 200 k-points, bands at 264 k-points): 16 s on 16 vCPUs (AMD EPYC).", "Together these used 1.8 vCPU-hours."]}}